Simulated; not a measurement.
{"formula": "CdS", "space_group": "P6_3mc", "property": "point defect", "of": {"defect": "interstitial H"}, "method": {"name": "HSE06 supercell at one k-point, with the atoms relaxed from where r²SCAN+rVV10 left them after a search in PBEsol, and corrected for its size, with r²SCAN+rVV10's changes of energy in a larger supercell of 96 atoms", "program": "VASP 6.6.1, with our DFT code for the band gap and the permittivities, and pydefect 0.10.1 for the correction", "known_error": "Hydrogen's levels were 0.09 eV from measured ones on average in eight semiconductors; those tests had no larger supercell and no relaxation in the hybrid."}, "notes": ["Charges from +1 to −1 were calculated, in a supercell of 48 atoms whose images lie 10.7 Å apart. There, at one mean-value k-point, away from Γ, VASP relaxed eleven defect structures with PBEsol, and then, with r²SCAN+rVV10, the best at each charge that the defect held. A relaxation stops, often at its first step in the second functional, once it is predicted to gain under 4 meV more in the first or 8 meV in the second, and that gain is counted. One that runs out of steps may have up to 50 meV left. The size correction (after Kumagai and Oba) uses a static permittivity of 8.5 to 9.1 by axis.", "Only the nearest neighbours are listed, so longer bonds may be left out.", "The remaining notes are on the crystal's structure and ground state.", "The gap in r²SCAN+rVV10 is typically 20 to 30% too narrow, by our tests."], "caution": "Some of these results are doubtful; see the notes after them.", "structure": {"cell": {"a": 4.145, "c": 6.733}, "sites": [["Cd", "2b", "1/3", "2/3", 0], ["S", "2b", "1/3", "2/3", 0.377]], "relaxed_in": "r²SCAN+rVV10", "starting_structure": "a measured one from the Crystallography Open Database"}, "values": {"host_band_gap_eV": 2.23, "stable_charges": [1, -1], "further_charges_may_be_stable": true, "transition_levels": [{"charges": "+1/-1", "above_valence_band_eV": 2.14, "below_conduction_band_eV": 0.09}]}, "ground_state": {"method": "r²SCAN+rVV10", "program": "our DFT code", "energy_above_hull_meV_per_atom": 0, "magnetic_order": "none"}, "notes_on_the_results": {"notes": ["VASP then relaxed the perfect cell and three of the defect's structures in HSE06, on the same lattice but without dispersion forces. The perfect cell's atoms hardly moved. The valence-band top is the perfect cell's highest level, moved by r²SCAN's step from its k-point to the true top, and the gap of 2.2 eV is HSE06's by our DFT code.", "With r²SCAN+rVV10, VASP also relaxed the states that are stable or nearly so in a larger supercell, of 96 atoms whose images lie 13.5 Å apart, and corrected them likewise. That changed their energies by +0.03 eV at +1, −0.01 eV at 0 and +0.02 eV at −1. HSE06 wasn't run in that cell, and its energies at those charges are given the same changes.", "As the Fermi level rises through the gap, the defect's charge goes from +1 to −1. (+1/−1) lies 2.14 eV above the valence-band top and 0.09 eV below the conduction-band bottom. It takes more than one electron at once, but there the charge 0 lies 0.06 eV higher by a hydrogen-like estimate, so near that a negative U isn't shown.", "Counting from the valence-band top, the study from r²SCAN+rVV10's energies, in the same gap, has (+1/−1) at 1.96 eV.", "At a charge of +1, it has 1 S at 1.35 Å. At a charge of −1, it has 3 Cd at 2.05 to 2.21 Å.", "The defect's own relaxation in HSE06 gained 0.01 eV at +1, 0.03 eV at 0 and 0.00 eV at −1.", "From H₂ gas at 1000 K and 1 bar, whatever else that would form, H⁺ costs 0.16 eV with the Fermi level at the valence-band top.", "The level (+1/−1) lies so near the conduction-band bottom that the charge −1 may not be stable."]}, "run_times": {"this_property": ["Our DFT code, r²SCAN single point, 2 runs (4 atoms): 6 s (144 k-points) and 8 s (486 k-points) on 4 vCPUs (AMD EPYC).", "Our DFT code, r²SCAN single point with band energies, 3 runs (4 atoms): from 5 s (144 k-points, bands at 3 k-points) to 6 s (245 k-points, bands at 4 k-points) on 4 vCPUs (AMD EPYC), summing to 17 s.", "Our DFT code, HSE06 single point (4 atoms, 144 k-points): 10 s on 16 vCPUs (AMD EPYC).", "Our DFT code, r²SCAN DFPT Γ-point phonons, permittivity and Born charges with their ground state (4 atoms, 196 k-points, 600-point k-mesh for the density and further k-points of its own for the field's response): 61 s on 4 vCPUs (AMD EPYC).", "pydefect, finite-size charge corrections, 15 runs: 2 to 3 s each on 4 vCPUs (Intel Xeon), summing to 32 s.", "Its runs, timed or not, include those on the perfect crystal, and the semilocal search for the defect's structures."]}}